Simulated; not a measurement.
{"formula": "NH4FePO4·H2O", "space_group": "Pc", "property": "piezoelectric response", "method": {"name": "r²SCAN+U+rVV10 (U = 2.5 eV on Fe), from the Berry phases and stresses of strained cells, the Born charges and the vibrations at Γ, at 0 K, with those charges from Berry phases, and with the electronic permittivity in HSE06, in its magnetic order", "program": "dft", "known_error": "In our tests of r²SCAN on three crystals like wurtzite, d₃₃ was 2 to 20% from the measured one, and a soft crystal's coefficients, or those whose electrons' and atoms' parts largely cancel, can be much further off; none of those tests was on a magnet."}, "notes": ["Perturbation theory here doesn't take r²SCAN with spin, so the electronic permittivity, on which k² and g rest in part, is HSE06's. In our tests HSE06's electronic permittivity was 5% below the measured one in MnO, and 7 to 25% below PBEsol+U's in four oxides. The H nuclei's zero-point motion is left out, and can change the response greatly where a hydrogen bond is short or a group of atoms turns easily.", "The coefficients are the independent ones of one domain, in Voigt's notation, with x along a and y in the plane of a and b. e is for a held strain, and d for a free crystal. Both change sign in the inverted crystal.", "The remaining notes are on the crystal's structure and ground state.", "In our tests on oxides, the gap in r²SCAN with a U missed measured ones by 0.5 eV on average, and was about as often too wide as too narrow.", "r²SCAN+U+rVV10 can choose the wrong magnetic order, or give one to a crystal that really has none.", "With a U, an order of the d orbitals can distort a crystal far more than it really does."], "caution": "Some of these results are doubtful; see the notes after them.", "values": {"largest_longitudinal_e_C_per_m2": 0.44, "largest_longitudinal_d_pC_per_N": 5.8, "largest_shear_d_pC_per_N": 15.1, "size_of_hydrostatic_d_pC_per_N": null, "largest_longitudinal_g_mV_m_per_N": 72.5, "largest_thickness_coupling_k2_percent": 2.3, "largest_shear_thickness_coupling_k2_percent": null, "largest_clamped_film_e31f_C_per_m2": 0.41, "largest_harvesting_figure_GPa": 2.6, "e_C_per_m2": {"e11": 0.06, "e12": -0.07, "e13": 0.38, "e15": 0.06, "e24": -0.05, "e26": 0.0, "e31": -0.19, "e32": 0.18, "e33": -0.36, "e35": 0.02}, "d_pC_per_N": null, "elastic_constants_GPa": {"C11": 93.4, "C12": 31.8, "C13": 41.0, "C22": 67.0, "C23": 45.8, "C33": 114, "C44": 15.0, "C55": 20.7, "C66": 22.6, "C15": -10.0, "C25": 0.8, "C35": -1.4, "C46": 2.7}}, "structure": {"cell": {"a": 4.783, "b": 8.753, "c": 7.186, "beta": 128.32}, "sites": [["N", "2a", 0, 0.0298, 0], ["H", "2a", 0.1129, 0.1113, 0.1294], ["H", "2a", 0.1993, 0.0323, 0.5151], ["H", "2a", 0.3421, 0.2915, 0.8522], ["H", "2a", 0.5227, 0.3069, 0.1232], ["H", "2a", 0.8352, 0.0808, 0.8338], ["H", "2a", 0.8423, 0.0421, 0.5157], ["Fe", "2a", 0.8782, 0.4777, 0.0147], ["P", "2a", 0.4434, 0.3018, 0.513], ["O", "2a", 0.1393, 0.3256, 0.5245], ["O", "2a", 0.3616, 0.3711, 0.2849], ["O", "2a", 0.5257, 0.1306, 0.5294], ["O", "2a", 0.5702, 0.2847, 0.0113], ["O", "2a", 0.7869, 0.3891, 0.7205]], "relaxed_in": "r²SCAN+U+rVV10 (U = 2.5 eV on Fe)", "starting_structure": "a calculated one from the Materials Project"}, "ground_state": {"method": "r²SCAN+U+rVV10", "program": "dft", "energy_above_hull_meV_per_atom": 0, "magnetic_order": "antiferromagnetic"}, "notes_on_the_results": {"notes": ["The longitudinal e is largest in size along (x, y, z) = (−0.34, 0.00, 0.94), at −0.44 C/m². Of that, +0.21 comes from the electrons with the atoms held, and −0.65 from the atoms' shifts.", "A plate's most nearly longitudinal thickness vibration has a coupling k² of up to 2.3%, with the plate's normal along (x, y, z) = (−0.39, 0.00, 0.92). Along it, the static permittivity with the cell held is 8.6, and the stiffness against stretching is 110 GPa. A shear thickness vibration's k² is too unsure to count as a result, since a small error in the forces would change it by more than a quarter.", "In a film that its substrate holds in the plane, the transverse coefficient e₃₁,f, which is the charge on its faces for a stretch in the plane, is up to 0.41 C/m² in size, with the film's normal along (x, y, z) = (−0.98, 0.00, 0.20). With that normal, e₃₁,f is −0.41 C/m² for a stretch along (x, y, z) = (0.20, 0.00, 0.98), against +0.13 for one across that. Of the −0.41, +0.19 comes from the electrons with the atoms held, and −0.60 from the atoms' shifts. The harvesting figure e₃₁,f²/ε is up to 2.6 GPa, with the normal along (x, y, z) = (−0.98, 0.00, 0.18), where the film's relative permittivity is 7.4.", "The strain coefficients d are too unsure to count one by one, since together they would change by more than a quarter with C₁₁, C₂₂, … C₆₆ each 1 GPa stiffer and the vibrations stiffer by their likely error. Most of that change comes from the vibrations, the lowest of which is at 89 cm⁻¹. The largest longitudinal d is less sensitive, and is 5.8 pC/N in size, with the field along (x, y, z) = (−0.22, 0.00, 0.98). A plate's largest voltage coefficient g is less sensitive, and is 72.5 mV m/N in size, with the field along (x, y, z) = (−0.19, 0.00, 0.98). The largest shear coefficient is less sensitive, and is 15.1 pC/N in size, with the field along (x, y, z) = (−0.82, 0.00, 0.57). The hydrostatic coefficient is too unsure to count as a result, since a small error in the forces would change it by more than a quarter.", "Those oversensitive figures came out as follows: the shear k² 2.9% and the hydrostatic coefficient 0.8 pC/N.", "A comparison in PBEsol, with a U of 3.5 eV on Fe, without dispersion forces, on the crystal relaxed again, gave no result. The electrons, or their response, did not reach self-consistency. That relaxation, and any run in PBEsol with phonons or Berry phases, count in this record's times, but not in its values.", "The remaining notes are on the crystal's structure and ground state.", "The crystal's relaxation began in space group Pmn2_1 with 28 atoms in the primitive cell, and didn't keep that symmetry.", "The lowest calculated mixture of competing phases rests on the fitted energy of Fe, with which that metal's compounds are usually off by 0.1 eV for each of its atoms, and seldom by over 0.3. Alloys and other metal-rich compounds of Fe are left out in r²SCAN+U+rVV10, and one of them might lower the mixture."]}, "run_times": {"this_property": ["r²SCAN+U+rVV10 finite-difference Γ-point phonons with their ground state (56 atoms, 24 k-points, spin-polarised): 60 min on 16 vCPUs (AMD EPYC).", "r²SCAN+U+rVV10 single point with Berry-phase polarisation, 94 runs (56 atoms, 4×4×4 k-mesh, spin-polarised): 36 s to 3.2 min each on 16 vCPUs, summing to 2.4 h.", "HSE06 single point (56 atoms, 6 k-points, spin-polarised): 11 min on 16 vCPUs (Intel Xeon).", "HSE06 DFPT permittivity and Born charges with their ground state (56 atoms, 6 k-points, further k-points of its own for the field's response, spin-polarised): 5.6 min on 32 vCPUs (Intel Xeon).", "PBEsol+U single point, 2 runs (56 atoms, 24 k-points, spin-polarised): 14 to 25 s each on 16 vCPUs (AMD EPYC).", "PBEsol+U search for the lowest filling of the orbitals (56 atoms, 6 k-points, spin-polarised, light settings): 81 s on 4 vCPUs (AMD EPYC).", "PBEsol+U relaxation, 2 runs (56 atoms, spin-polarised): 52 s (90 k-points, 2 steps) and 58 s (24 k-points, 11 steps) on 16 vCPUs (AMD EPYC).", "PBEsol+U single point with band energies, 2 runs (56 atoms, 90 k-points, spin-polarised): 42 s (bands at 10 k-points) and 94 s (bands at 69 k-points) on 16 vCPUs (AMD EPYC).", "PBEsol+U DFPT Γ-point phonons, permittivity and Born charges with their ground state, with its SCF unconverged, 2 runs (56 atoms, 24 k-points, spin-polarised): 67 min to 2.9 h each on 16 vCPUs.", "Together these used 125 vCPU-hours."]}}